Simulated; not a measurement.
{"film": "amorphous In–Ga oxide (In:Ga = 1:1)", "defect": "one H in an oxygen vacancy", "method": "Plane-wave PAW DFT in VASP 6.6.1, with the potentials In_d, Ga_d_GW, Zn, O and H, at 450 eV, in a periodic amorphous cell of about 72 metal atoms, made self-consistent at the one k-point (¼, ¼, ¼). Each run begins with a rough one in PBEsol, which in a charged cell gives a BRMIX warning, as it starts from neutral atoms. Every run is a single point at a structure that r²SCAN relaxed in our DFT code, in a cell that a learned potential had quenched. A defect's structure is a minimum from a search about one site. It needn't be the lowest there, nor its charge the stable one. The cell has one defect for about 100 O, and a uniform background cancels any charge. Its O are matched to the perfect film's by the least movement, which also names any vacant site, and a distance from the defect is from the nearest of that site and its H. r²SCAN and LAK are meta-GGAs, and HSE06 is a screened hybrid. A quadrupole coupling, as NMR sees it, is C_Q = eQV_zz/h, where V_zz is the largest principal value in size of the electric field gradient at the nucleus, with the atoms at rest and no spin. η is that tensor's asymmetry, from 0 to 1, and near 1 the sign of C_Q means little. Q is 2.85783 for ²H, −25.58 for ¹⁷O, 772 for ¹¹⁵In, 107 for ⁷¹Ga and 122 for ⁶⁷Zn, in mb (Pyykkö, Mol. Phys. 116, 1328, 2018), the last good to 8%. The cores are frozen, so their polarisation is left out. The atoms described are any H, any hydroxyl's O, the nearest metal to any H on metal and, where electrons are trapped, the nearby metal or pair of metals whose spheres gain most s electrons in r²SCAN. Beside an H, those must also match the metals that hold the electrons in our DFT code. If that leaves no O or no metal, the most changed one is added, which is that within 4 Å whose 1s level the defect moves most, up or down. In, Ga and Zn count as bonded to O within 2.65, 2.35 and 2.5 Å, and to H within 2.45, 2.2 and 2.25, and H to O within 1.3.", "film's_making": "The film is modelled by 8 cubic, periodic and stoichiometric cells of 180 atoms, with no surface and no hydrogen of their own. A learned potential cooled each from a melt, at 10 K/ps from 1,900 to 700 K, at no pressure. r²SCAN relaxed the cells to zero pressure, though a cube keeps a shear stress of about 1 GPa, and aged them: it put a vacancy (neutral, and +2) or a proton at each O, or a hydride beside each metal atom, relaxed, undid that and relaxed again, and kept any form that was over 0.04 eV lower with no O–O or metal–metal bond. A wider search can still find lower ones. A sputtered or ALD film isn't made so, and its structure may differ.", "known_errors": "Against PySCF's r²SCAN with all electrons in 11 small molecules, the gradients at In, Ga and Zn were on average 10 to 12% too small with the usual potentials, and 2 to 4% with semicore ones, which free the next s and p shells. With either they were about 4% too small at O, and 3% too large at H. In four cells of amorphous InGaZnO₄, semicore potentials raised In's by 10%, Ga's by 9% and Zn's by 4%. No value here is corrected for that. In five defects' cells with the usual potentials, a cutoff of 600 eV or four k-points moved an element's in r²SCAN by under 1% on average. No larger cell was tried, and no second code has repeated a film.", "lab_check": "Against seven measured couplings of Zn, Ga and O in crystalline oxides and hydroxides, r²SCAN's median miss was 20%, which misses our bar of 15%, LAK's 20% and HSE06's 18%. r²SCAN's were 20 to 26% too small at three Ga, 43% at the one Zn, and up to 17% too large at three O. With semicore potentials, which we tried afterwards, its median miss was 18%. We found none at In or H, or in a film.", "series": "Quadrupole couplings: single H atoms in oxygen vacancies in amorphous In–Ga oxide (In:Ga = 1:1)", "cell": {"name": "cell 4, site 91", "atoms_with_no_defect": "In36 Ga36 O108", "side_Å": 13.31, "film's_density_g/cm³": 6.02}, "charge": "−1", "hydrogen_is": "H on metal", "metals_about_the_vacant_site_in_the_perfect_film": "In3Ga", "atoms_within_4_Å_of_the_defect_or_described_below,_by_their_numbers_in_this_cell,_xyz_in_Å": "the vacant site: 0.33 -0.69 0.53; H 179: 0.00 0.00 0.00; Ga 52: 1.12 0.54 -0.98; In 15: 0.83 -2.62 0.45; In 21: -1.47 0.26 1.35; In 17: 1.28 -0.87 2.72; O 96: -1.95 1.40 -0.74; O 168: 0.36 0.21 -2.60; O 128: 2.17 0.87 1.63; O 118: -0.59 2.18 1.54; Ga 69: -1.45 0.46 -2.28; O 169: 1.06 2.39 -0.85; O 164: 2.77 -0.19 -0.89; O 165: -0.78 -0.26 3.38; O 80: -2.65 -1.38 0.94; O 102: -2.12 -1.23 -1.90; O 104: 0.32 -2.91 -1.66; Ga 60: 3.53 -0.23 0.81; O 115: 1.20 -3.02 2.67; Ga 42: -1.14 3.17 -0.13; O 136: -0.70 -3.92 1.04; O 157: 3.38 -1.53 2.13; In 12: 1.70 2.88 1.16; Ga 54: -2.22 -3.00 1.61; O 85: 2.51 -3.66 -0.41; Ga 48: -1.07 -2.49 -2.74", "about_this_form": ["In r²SCAN this form's highest filled level lies over the conduction edge or within 0.3 eV of it, so in a larger cell the band may take its electrons.", "Its H is bonded as at charge +1, and metals nearby trap the two further electrons. Except in Ga-rich films with no In, such forms nearly always lie over their site's form at +1 in HSE06, even with the Fermi level at the conduction edge."], "nuclei": [{"nucleus": "²H of atom 179", "is": "an H on metal", "neighbours_(and_how_many_O_each_metal_has)": "Ga at 1.58 Å (3 O), In at 2.02 Å (5 O); nearest O at 2.51 and 2.64 Å", "C_Q_MHz": {"r²SCAN": 0.093, "LAK": 0.097, "HSE06": 0.096}, "η": {"r²SCAN": 0.05, "LAK": 0.05, "HSE06": 0.06}}, {"nucleus": "¹⁷O of atom 115", "is": "the most changed O within 4 Å", "neighbours_(and_how_many_O_each_metal_has)": "In at 2.02 Å (6 O), In at 2.15 Å (7 O), In at 2.16 Å (5 O), In at 2.30 Å (4 O)", "from_the_defect_Å": 3.28, "in_the_perfect_film": "In at 2.09 Å (7 O), In at 2.15 Å (6 O), In at 2.15 Å (5 O), In at 2.27 Å (7 O)", "moved_from_there_Å": 0.35, "in_the_perfect_film_in_r²SCAN": {"C_Q_MHz": -2.2, "η": 0.87}, "C_Q_MHz": {"r²SCAN": -2.38, "LAK": -2.2, "HSE06": 2.45}, "η": {"r²SCAN": 0.86, "LAK": 0.84, "HSE06": 0.98}}, {"nucleus": "⁷¹Ga of atom 52", "is": "the nearest metal to an H on metal", "neighbours": "O at 1.81, 1.82 and 1.86 Å; H at 1.58 Å; nearest metal Ga at 2.88 Å", "from_the_defect_Å": 1.58, "in_the_perfect_film": "O at 1.81, 1.81, 1.88 and 1.90 Å; nearest metal Ga at 2.94 Å", "moved_from_there_Å": 0.23, "in_the_perfect_film_in_r²SCAN": {"C_Q_MHz": -11.4, "η": 0.66}, "C_Q_MHz": {"r²SCAN": -8.5, "LAK": -8.8, "HSE06": -8.9}, "η": {"r²SCAN": 0.42, "LAK": 0.41, "HSE06": 0.47}}, {"nucleus": "¹¹⁵In of atom 15", "is": "a metal with a share of the trapped electrons", "neighbours": "O at 2.10, 2.15, 2.19 and 2.30 Å; nearest metal In at 2.91 Å", "from_the_defect_Å": 2.0, "in_the_perfect_film": "O at 2.04, 2.09, 2.11, 2.15 and 2.16 Å; nearest metal Ga at 2.99 Å", "moved_from_there_Å": 0.27, "s_electrons_gained_in_r²SCAN": 0.15, "in_the_perfect_film_in_r²SCAN": {"C_Q_MHz": -178, "η": 0.97}, "C_Q_MHz": {"r²SCAN": 180, "LAK": 185, "HSE06": 192}, "η": {"r²SCAN": 0.67, "LAK": 0.81, "HSE06": 0.79}}, {"nucleus": "¹¹⁵In of atom 17", "is": "a metal with a share of the trapped electrons", "neighbours": "O at 2.11, 2.16, 2.24, 2.25 and 2.28 Å; nearest metal In at 2.91 Å", "from_the_defect_Å": 2.39, "in_the_perfect_film": "O at 2.11, 2.15, 2.16, 2.18, 2.26 and 2.39 Å; nearest metal Ga at 3.02 Å", "moved_from_there_Å": 0.17, "s_electrons_gained_in_r²SCAN": 0.07, "in_the_perfect_film_in_r²SCAN": {"C_Q_MHz": 56, "η": 0.85}, "C_Q_MHz": {"r²SCAN": -122, "LAK": -133, "HSE06": -135}, "η": {"r²SCAN": 0.39, "LAK": 0.37, "HSE06": 0.4}}], "other_atoms_within_4_Å": {"columns": "the atom (and its neighbours), its distance from the defect in Å, C_Q in MHz in the perfect film in r²SCAN, the same here in r²SCAN, LAK and HSE06, and η here in r²SCAN", "rows": ["In 21 (5 O and 1 H, was 6 O) 2.02 -166 -243 -243 -257 0.40", "O 96 (In2Ga2) 2.51 -2.34 3.20 3.11 3.25 0.77", "O 168 (InGa2) 2.64 5.70 5.38 5.06 5.57 0.44", "O 128 (In2Ga) 2.65 4.79 4.63 4.32 4.79 0.41", "O 118 (In2Ga2) 2.73 -2.09 -1.86 -1.85 -1.89 0.75", "Ga 69 (4 O) 2.75 9.0 8.1 8.1 8.5 0.44", "O 169 (InGa2, was InGa3) 2.75 -3.20 3.29 3.12 3.41 0.65", "O 164 (InGa2) 2.87 3.93 4.00 3.74 4.26 0.53", "O 165 (In4) 3.09 4.45 4.42 4.15 4.61 0.34", "O 80 (In2Ga) 3.09 5.54 5.55 5.13 5.82 0.29", "O 102 (InGa2) 3.10 5.71 5.73 5.36 5.95 0.01", "O 104 (InGa2) 3.12 5.29 5.17 4.78 5.36 0.29", "Ga 60 (5 O) 3.24 -12.9 -13.2 -13.4 -13.8 0.29", "Ga 42 (5 O, was 6 O) 3.37 15.3 16.8 16.9 17.2 0.80", "O 136 (In2Ga2) 3.43 2.62 3.01 2.82 3.04 0.09", "O 157 (In2Ga2) 3.54 3.99 3.56 3.39 3.66 0.65", "In 12 (6 O) 3.54 161 174 173 183 0.78", "Ga 54 (4 O) 3.60 22.6 18.4 18.6 19.0 0.28", "O 85 (InGa2) 3.80 5.43 5.11 4.72 5.31 0.29", "Ga 48 (4 O) 3.86 5.3 6.1 6.0 6.3 0.20"]}, "run_times": ["r²SCAN ground state, with core levels and field gradients, in VASP, 2 runs (180 atoms): 800 to 836 s each on 16 vCPUs (AMD EPYC).", "LAK ground state, with core levels and field gradients, in VASP (180 atoms): 670 s on 16 vCPUs (AMD EPYC).", "HSE06 ground state, with core levels and field gradients, in VASP (180 atoms): 4,111 s on 16 vCPUs (AMD EPYC)."]}